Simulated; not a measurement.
{"material": "amorphous Al₇₄La₁₇Si₉ oxide", "family": "amorphous high-κ oxides", "design": {"base": "Al", "second": "La", "second_percent": 17, "third": "Si", "third_percent": 9, "fourth": null, "fourth_percent": 0, "nitrogen": 0}, "nominal_atomic_percent": {"Al": 29.08, "La": 6.68, "O": 60.71, "Si": 3.54}, "method": "One cell of this glass, which learned potentials quenched from the melt and DFT then relaxed. One cell's values scatter about the glass's. Springs kept the hot anions from pairing. So fast a quench leaves more disorder than a real glass has, and the composition may really crystallise or unmix. VASP then calculated the cells in r²SCAN+rVV10 at one k-point, without spin. A cell counts as relaxed if no force is over 0.15 eV/Å. A learned potential proposes how the ions follow a strain or a field, and directions in which it slides are pinned. That can leave one cell's modulus a fifth too high. The moduli are Voigt's averages, an upper bound. Neighbours are counted within 1.32 times the cation's usual distance to its three nearest anions, and their means are over the cations. The mean bond length averages each kind of bond's median. The formation energy is from the elements' crystals and molecules, whose runs had their own cutoff and k-meshes, with no correction. The electrons' responses are plain r²SCAN's. The spectrum is of independent electrons on a finer mesh, with the empty bands raised by HSE06's shift. Tauc's line is fitted where α is 30,000 to 200,000 per cm, and no gap is given where it ends well below the cells' lowest transitions. The index is at 633 nm, from ε∞ in a finite field, with that spectrum's dispersion.", "check_against_measurements": {"summary": "Against measurements on dense films and bulk glasses of oxides and oxynitrides, this method's mean error, and its root-mean-square error in a change, were: density 1% low and 5% (45 cases); Young's modulus 18% low and 21% (29 cases); index 1% high and 3% (34 cases); dielectric constant κ 3% low and 37% (76 cases); Tauc gap 13% low and 23% (31 cases, and 1 with no value). Over amorphous materials of all sorts, they were 1% high and 2% for 50 bond lengths, and 1% high and 13% for 53 coordination numbers. No formation energy or thermal conductivity was compared.", "properties": {"density": {"bar": "met", "least_change_taken_as_resolved": "12%"}, "Young's modulus": {"bar": "missed, with an error in a change of 21% (23% among films), against a bar of 11% and 64% for predicting no change", "least_change_taken_as_resolved": "26%"}, "refractive index": {"bar": "missed, with an error in a change of 4.1% among films, against a bar of 3.5% and 19% for predicting no change", "least_change_taken_as_resolved": "7%"}, "dielectric constant κ": {"bar": "missed, with an error in a change of 37% (45% among films), against a bar of 15% and 90% for predicting no change", "least_change_taken_as_resolved": "57%"}, "Tauc gap": {"bar": "missed, with an error in a change of 23%, against a bar of 9% and 39% for predicting no change", "least_change_taken_as_resolved": "26%"}, "mean bond length": {"bar": "missed, with an error in a change of 2.7% among films, against a bar of 2% and 22% for predicting no change", "least_change_taken_as_resolved": "4%"}, "mean coordination number": {"bar": "missed, with an error in a change of 13% (15% among films), against a bar of 10% and 69% for predicting no change", "least_change_taken_as_resolved": "17%"}}}, "atoms_in_the_cell": {"Al": 28, "La": 6, "O": 59, "Si": 4}, "density_g_per_cm3": 3.591, "youngs_modulus_gpa": 110.871, "mean_coordination": 4.711, "mean_bond_length_angstrom": 1.945, "formation_energy_ev_per_atom": -3.289, "static_dielectric_constant": 9.5, "refractive_index": 1.702, "tauc_gap_ev": 6.404, "bulk_modulus_gpa": 86.542, "shear_modulus_gpa": 43.091, "electronic_dielectric_constant": 2.855, "hse06_gap_between_levels_at_gamma_ev": 5.67, "failures": [], "structure_from_the_learned_potential": {"cubic_cell_side_angstrom": 10.679, "positions_angstrom": {"Al": [[8.079, 10.667, 2.495], [2.835, 2.634, 1.469], [6.316, 2.181, 4.93], [6.093, 3.671, 0.851], [6.267, 4.617, 5.804], [8.334, 4.215, 3.17], [6.627, 9.88, 4.995], [3.333, 3.162, 4.878], [2.03, 5.755, 0.417], [6.879, 8.857, 0.323], [5.13, 1.519, 2.616], [9.009, 3.868, 7.224], [1.059, 5.119, 6.476], [0.723, 2.782, 3.142], [0.053, 10.065, 7.23], [2.723, 0.417, 6.609], [3.79, 8.661, 5.144], [10.052, 5.548, 9.349], [2.392, 3.071, 9.582], [10.284, 1.742, 8.861], [4.107, 6.172, 6.259], [4.611, 5.219, 9.284], [3.751, 0.394, 9.521], [7.708, 5.729, 0.139], [4.656, 2.549, 7.581], [8.585, 2.887, 10.386], [10.633, 0.788, 1.17], [8.995, 8.832, 5.143]], "La": [[7.137, 7.157, 7.463], [7.23, 0.39, 8.06], [0.938, 9.852, 3.501], [2.687, 7.929, 8.546], [9.874, 8.692, 10.181], [6.473, 7.089, 3.149]], "O": [[6.634, 0.72, 5.766], [4.263, 4.517, 5.53], [0.68, 6.405, 10.119], [0.801, 1.559, 4.436], [2.416, 6.027, 7.032], [5.265, 9.085, 4.356], [7.522, 7.3, 0.885], [0.513, 8.683, 8.164], [9.742, 2.64, 6.218], [7.052, 2.382, 0.212], [9.865, 1.705, 10.602], [5.117, 5.892, 7.796], [0.532, 9.859, 0.821], [3.951, 0.369, 2.084], [6.042, 2.982, 6.618], [3.066, 8.628, 2.279], [5.603, 9.012, 1.514], [10.233, 9.919, 5.601], [3.859, 3.666, 8.745], [3.779, 9.618, 10.508], [2.465, 3.31, 3.251], [9.113, 4.546, 10.536], [7.884, 9.409, 3.808], [10.38, 4.957, 7.709], [2.981, 1.664, 10.449], [1.89, 6.346, 2.036], [9.676, 0.134, 8.43], [5.093, 1.181, 8.643], [0.95, 2.783, 8.744], [2.211, 3.998, 0.407], [7.583, 9.203, 6.348], [3.513, 1.935, 6.383], [7.72, 4.91, 6.837], [8.683, 5.88, 3.595], [3.422, 6.213, 10.098], [9.837, 3.433, 2.91], [4.537, 6.332, 2.36], [4.719, 2.19, 4.171], [2.96, 10.346, 8.138], [1.008, 0.931, 6.895], [10.225, 7.997, 3.827], [6.081, 4.966, 10.266], [1.576, 3.474, 5.914], [5.94, 6.334, 5.378], [9.012, 7.191, 5.8], [8.1, 9.987, 0.872], [8.743, 2.702, 8.584], [4.148, 7.991, 6.698], [1.267, 1.756, 1.787], [8.625, 6.603, 9.333], [6.773, 1.088, 3.039], [7.122, 3.681, 4.404], [4.683, 2.892, 1.546], [9.729, 0.496, 2.646], [0.309, 5.595, 4.988], [2.653, 9.983, 5.274], [3.078, 7.21, 4.399], [7.254, 4.667, 1.78], [6.922, 9.056, 9.26]], "Si": [[3.151, 6.996, 2.774], [0.551, 2.184, 5.887], [4.091, 9.574, 1.425], [9.827, 6.556, 4.517]]}}, "structure_relaxed_by_dft": {"cubic_cell_side_angstrom": 10.694, "positions_angstrom": {"Al": [[8.097, 10.684, 2.503], [2.84, 2.636, 1.471], [6.331, 2.191, 4.941], [6.095, 3.676, 0.859], [6.271, 4.626, 5.817], [8.349, 4.222, 3.174], [6.641, 9.905, 4.992], [3.344, 3.177, 4.88], [2.029, 5.757, 0.415], [6.894, 8.867, 0.323], [5.141, 1.518, 2.632], [9.014, 3.871, 7.238], [1.06, 5.121, 6.496], [0.726, 2.781, 3.145], [0.055, 10.089, 7.243], [2.729, 0.422, 6.618], [3.803, 8.676, 5.15], [10.061, 5.562, 9.36], [2.398, 3.071, 9.594], [10.295, 1.747, 8.879], [4.11, 6.183, 6.27], [4.616, 5.224, 9.296], [3.746, 0.392, 9.534], [7.712, 5.733, 0.139], [4.659, 2.557, 7.59], [8.593, 2.893, 10.407], [10.65, 0.791, 1.168], [9.01, 8.849, 5.151]], "La": [[7.14, 7.168, 7.464], [7.234, 0.395, 8.066], [0.941, 9.881, 3.519], [2.685, 7.935, 8.549], [9.878, 8.704, 10.196], [6.486, 7.102, 3.156]], "O": [[6.641, 0.725, 5.778], [4.274, 4.531, 5.54], [0.68, 6.413, 10.133], [0.799, 1.562, 4.443], [2.419, 6.038, 7.04], [5.281, 9.093, 4.363], [7.536, 7.307, 0.878], [0.514, 8.699, 8.17], [9.755, 2.646, 6.232], [7.059, 2.387, 0.221], [9.877, 1.711, 10.619], [5.122, 5.899, 7.805], [0.525, 9.876, 0.808], [3.97, 0.361, 2.096], [6.044, 2.99, 6.626], [3.073, 8.633, 2.278], [5.616, 9.014, 1.512], [10.251, 9.937, 5.613], [3.865, 3.672, 8.758], [3.788, 9.634, 10.523], [2.47, 3.305, 3.258], [9.119, 4.557, 10.54], [7.903, 9.428, 3.813], [10.395, 4.956, 7.725], [2.988, 1.667, 10.464], [1.9, 6.34, 2.041], [9.689, 0.141, 8.44], [5.089, 1.177, 8.646], [0.962, 2.766, 8.748], [2.211, 3.998, 0.404], [7.596, 9.222, 6.348], [3.514, 1.944, 6.392], [7.726, 4.917, 6.851], [8.698, 5.888, 3.603], [3.42, 6.22, 10.104], [9.855, 3.44, 2.91], [4.551, 6.337, 2.37], [4.732, 2.199, 4.184], [2.946, 10.362, 8.151], [1.011, 0.929, 6.895], [10.244, 8.012, 3.841], [6.082, 4.972, 10.283], [1.579, 3.484, 5.918], [5.947, 6.347, 5.384], [9.012, 7.206, 5.804], [8.116, 9.993, 0.884], [8.755, 2.707, 8.601], [4.152, 8.005, 6.707], [1.274, 1.747, 1.793], [8.633, 6.614, 9.337], [6.788, 1.085, 3.055], [7.138, 3.691, 4.413], [4.688, 2.888, 1.556], [9.752, 0.492, 2.648], [0.311, 5.613, 5.014], [2.667, 10.003, 5.279], [3.084, 7.228, 4.408], [7.271, 4.67, 1.78], [6.947, 9.076, 9.27]], "Si": [[3.158, 7.001, 2.781], [0.554, 2.192, 5.899], [4.103, 9.582, 1.427], [9.842, 6.567, 4.529]]}}, "run_times": ["melt and quench on the learned potential PET-MAD-S 1.6 (with VASP's single points, to correct its pressure), 6 runs (97 to 99 atoms): 4,643 to 8,400 s each on 4 vCPUs (AMD EPYC, Intel Xeon).", "r²SCAN+rVV10 relaxation in VASP, 6 runs (97 to 99 atoms): 229 to 1,163 s each on 16 vCPUs (AMD EPYC, Intel Xeon).", "r²SCAN response to a field in VASP, 4 runs (97 to 99 atoms): 953 to 1,841 s each on 16 vCPUs (AMD EPYC, Intel Xeon).", "r²SCAN+rVV10 force constants in VASP, 4 runs (97 to 99 atoms): 716 to 1,268 s each on 16 vCPUs (AMD EPYC).", "r²SCAN+rVV10 elastic constants in VASP, 6 runs (97 to 99 atoms): 774 to 1,367 s each on 16 vCPUs (AMD EPYC, Intel Xeon).", "HSE06 levels in VASP, 4 runs (97 to 99 atoms): 161 to 210 s each on 16 vCPUs (AMD EPYC, Intel Xeon).", "r²SCAN optical spectrum in VASP, 4 runs (97 to 99 atoms): 726 to 1,542 s each on 16 vCPUs (AMD EPYC)."]}